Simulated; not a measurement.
{"defect": "a vacancy of O", "place": "4.3 Å from the electrode's outer plane at interface 2, in the amorphous HfO₂", "stack": "amorphous HfO₂ between TiN(001) electrodes", "series": ["A vacancy of O, in a stack of amorphous HfO₂ between TiN(001) electrodes, by its depth"], "model": "The clean cell has 289 atoms and an area of 116 Å², with sides of 10.8 and 10.8 Å. It repeats the electrode and the oxide with no vacuum, so it's a shorted capacitor with two interfaces, whose outer planes of metal are 18.8 Å apart. The electrode is 5 atomic planes of rock-salt TiN(001). It has r²SCAN's lattice. The oxide has its exact formula, with no further oxygen for the electrode. So thin a glass lies partly in layers along the electrodes. The learned potential PET-MAD melted the oxide and cooled it over 19 ps to its bulk's density, with springs that kept the electrode whole and the layers from mixing. r²SCAN took the lowest of 3 such stacks, tried 14 local disturbances on it (none of the last round lowered it by over 0.06 eV), and relaxed its atoms and period. It is one model, and a real interface has many structures. A barrier comes from a straight line through the oxide's inner potentials, extended towards the metal, though in a glass they can bend. ", "method": "Plane-wave PAW DFT, with waves that fade out about a cutoff of 510 eV and end at 561, a shifted 2×2×1 k-mesh and 0.2 eV of Gaussian smearing, extrapolated to none. The meta-GGA r²SCAN and the screened hybrid HSE06 each relaxed all the atoms, and the meta-GGA LAK is a single point on r²SCAN's structures. Each functional's last run had a search for lower electronic states, and a free spin unless a note says otherwise. A hybrid gives the oxide the widest gap of these, and is the least suited to the metal. The learned potential PET-MAD relaxed 8 starts at this site. r²SCAN relaxed 3 of the resulting forms and the unrelaxed site, and then the lowest with its ions moved as for a higher and a lower charge. HSE06 began from r²SCAN's lowest, from any near rival of another charge, from the unrelaxed site, and with those moves if a level lay near the Fermi level. Before r²SCAN's lowest form was chosen, another learned potential relaxed 64 distortions of the best so far, which gave no new form to try. The lattice is the clean stack's. Every formation energy includes r²SCAN's step to a 4×4×1 mesh, which is −0.01 eV. The oxide's band edges are its bulk's in the same functional, lined up by the potential at its inner atoms. A glass's lie in the tails of its bands. The cell is neutral, so any charge on the defect comes from the electrodes, whose Fermi level sets it. Every value is for this cell's 8.6 × 10¹³ defects per cm², with no correction to a lone defect. Inside the oxide that density favours smaller charges, lowers a positive defect's levels and raises a negative one's. No value has vibrations or temperature.", "known_errors": "Against 10 measured barriers for electrons, in stacks with stoichiometric interfaces, HSE06 was 1.34 eV off on average (42% of their size), mostly too low. That failed our check, as it did no better between like cases than predicting no change. Against 8 measured barriers for electrons, in stacks with oxidised interfaces, HSE06 was 0.80 eV off on average (25% of their size), mostly too low. That failed our check, as it did no better between like cases than predicting no change. A defect's shift of the barrier had the measured sign in 9 of 9 cases in HSE06, as a median over sites, though 7 of those medians were under 0.1 eV. No formation energy or size of a shift was checked. Where this model's barriers differ from a real gate's, a defect inside the oxide can take another charge there, and its energy differs by about its charge times that. In r²SCAN, doubling the cell's area (at one k-point) lowered the formation energies of charged defects inside the oxide by 0.07 to 0.21 eV in HfO₂ (four cases, averaging 3.5% of their mean size) and by 0.4 to 0.5 eV in SiO₂ (three, 23%). It moved two in amorphous Al₂O₃ by −0.1 and +0.7 eV, the second of which had rebuilt the small cell's glass, and two at an interface by up to 0.06 eV. A harder search, from other random starts, agreed within 0.02 eV in 22 of 23 sampled cases, and lowered one O vacancy in a glass by 1.4 eV (23%). Both used only PET-MAD. Further starts from another learned potential lowered 5 of 50 cases by over 0.1 eV, by a median of 0.4 eV (19%) and up to 4.8, and the method says whether this case had those. No search annealed, so a lower form can still be missed, above all in a glass.", "notes": ["1 of HSE06's relaxations gave no result."], "conventions": "A formation energy exchanges atoms with O₂ molecules. Edges and peaks count from the Fermi level, and the near atoms' places from the defect, with z rising through the oxide from interface 1 to 2. The barrier runs from the Fermi level to the oxide's conduction edge, and HSE06's is for its own relaxed stack. The bands' shift fades towards a far electrode because the two are shorted. The barrier's shift follows that of the bands back to the nearer interface, and a positive one raises the electrode's effective work function. A peak is one in the density of Kohn–Sham states on the oxide's atoms near the defect, between −5 and +2.8 eV, and isn't a charge transition level. An orbital of both spins that lay wholly on those atoms would count as two states. The energy of moving this site's O atom elsewhere is the vacancy's formation energy plus that of the O in its new place, in a separate cell with r²SCAN's structure, so the two don't interact. A negative scavenging energy means that the electrode's interior would take it. An O that is added at the interface often takes another's site and pushes that one along it or into the oxide, so its energy depends on this model's structure.", "the_site_in_the_clean_stack_in_r²SCAN": [{"atom": "O267", "bonds_angstrom": ["Hf 2.03", "Hf 2.13", "Hf 2.29"], "bader_charge": -1.33}], "formation_energy_eV": {"HSE06": 6.39, "LAK": 6.61, "r²SCAN": 6.65}, "scavenging_energies_eV": {"between the electrode's inner atoms": {"HSE06": 8.05, "LAK": 8.52, "r²SCAN": 8.24}, "in a vacancy of N that the electrode already has": {"HSE06": 2.36, "LAK": 2.09, "r²SCAN": 2.02}}, "shift_of_that_barrier_eV": {"HSE06": 0.0, "LAK": -0.01, "r²SCAN": -0.02}, "agreement_of_the_functionals": {"formation_energy": "the same sign in all, with a spread of 0.26 eV, or 4% of its mean size", "shift_of_the_barrier": "within 0.02 eV of zero in all, with a spread of 0.02 eV"}, "relaxed_structure": {"HSE06": {"bonds_angstrom": {"Hf265": {"O248": 2.04, "O287": 2.14, "O272": 2.2, "O218": 2.2, "O163": 2.28, "O180": 2.6}, "Hf136": {"O273": 1.98, "O259": 2.12, "O261": 2.2, "O139": 2.24, "O154": 2.31, "N18": 2.38}, "Hf256": {"O139": 2.09, "O259": 2.15, "O247": 2.19, "O157": 2.19, "O142": 2.23, "O285": 2.28, "O248": 2.8}}, "distances_across_the_vacancy_angstrom": {"Hf136–Hf256": {"now": 3.14, "clean": 3.12}, "Hf265–Hf136": {"now": 3.65, "clean": 3.66}, "Hf265–Hf256": {"now": 3.61, "clean": 3.72}}, "largest_move_of_a_host_atom_angstrom": {"within 5 Å": 0.22, "beyond": 0.07}, "near_atoms_angstrom": {"Hf265": [1.18, -0.65, -1.41], "Hf136": [-0.51, -1.17, 1.78], "Hf256": [0.78, 1.65, 1.34], "O259": [1.36, -0.25, 2.16], "O218": [-0.09, 0.81, -2.45], "O139": [-1.01, 0.98, 2.18], "O248": [2.59, 0.12, -0.15], "O247": [-0.49, 2.69, -0.11], "O287": [-2.53, -0.4], "O154": [-1.67, -2.32, 0.14], "Hf213": [-1.76, 1.81, -1.41], "O272": [-0.24, -1.9, -2.52], "O152": [-2.94, 1.26, 0.19], "O142": [1.95, 2.71, -0.24], "O143": [-2.63, 0.27, -2.4], "O261": [-2.68, -1.24, 2.15], "O163": [2.51, 0.69, -2.69], "O273": [-0.09, -3.05, 2.26], "O285": [2.91, 2.03, 2.07], "N18": [-0.61, -0.91, 4.14], "O157": [0.87, 3.72, 2.07], "O180": [2.24, -2.59, -2.79]}}, "r²SCAN": {"bonds_angstrom": {"Hf265": {"O248": 2.05, "O287": 2.16, "O272": 2.19, "O218": 2.2, "O163": 2.27, "O180": 2.5}, "Hf136": {"O273": 1.99, "O259": 2.12, "O261": 2.21, "O139": 2.26, "O154": 2.29, "N18": 2.44}, "Hf256": {"O139": 2.08, "O259": 2.15, "O247": 2.19, "O157": 2.19, "O142": 2.23, "O285": 2.28, "O248": 2.83}}, "distances_across_the_vacancy_angstrom": {"Hf136–Hf256": {"now": 3.13, "clean": 3.12}, "Hf265–Hf136": {"now": 3.63, "clean": 3.64}, "Hf265–Hf256": {"now": 3.64, "clean": 3.72}}, "largest_move_of_a_host_atom_angstrom": {"within 5 Å": 0.21, "beyond": 0.07}}}, "other_minima_without_the_electronic_search": {"HSE06": [{"eV_higher": 0.25, "spin_in_the_oxide_muB": 0.9}, {"eV_higher": 0.47}], "r²SCAN": [{"eV_higher": 0.22, "spin_in_the_oxide_muB": 0.8}, {"eV_higher": 0.53}]}, "electrons": {"HSE06": {"oxide_edges_nearest_the_defect_in_the_clean_stack_eV": {"valence": -4.42}, "those_edges_as_the_layer_of_defects_shifts_them_eV": {"valence": -4.41, "conduction": 1.15}, "peaks_that_it_adds_in_that_gap": [{"eV": -1.2, "state": "filled", "states_on_the_near_atoms": 1.7, "mostly_on": ["Hf265", "Hf136", "Hf256"]}], "bader_electrons_gained_by_the_electrode": 0.0, "bader_charges": {"Hf265": 2.14, "Hf136": 2.43, "Hf256": 2.53}, "their_changes_from_the_clean_stack": {"Hf265": -0.64, "Hf136": -0.3, "Hf256": -0.24}, "spin_on_the_near_atoms_muB": 0.0, "shift_of_the_oxide's_bands_eV_by_distance_from_that_interface": {"5 Å": 0.01, "8 Å": 0.01, "10 Å": 0.0, "13 Å": -0.01, "15 Å": 0.0}}, "LAK": {"oxide_edges_nearest_the_defect_in_the_clean_stack_eV": {"valence": -3.81}, "those_edges_as_the_layer_of_defects_shifts_them_eV": {"valence": -3.8, "conduction": 0.78}, "peaks_that_it_adds_in_that_gap": [{"eV": -1.05, "state": "filled", "states_on_the_near_atoms": 1.7, "mostly_on": ["Hf265", "Hf136", "Hf256"]}], "bader_electrons_gained_by_the_electrode": 0.01, "bader_charges": {"Hf265": 2.18, "Hf136": 2.38, "Hf256": 2.53}, "their_changes_from_the_clean_stack": {"Hf265": -0.6, "Hf136": -0.35, "Hf256": -0.24}, "spin_on_the_near_atoms_muB": 0.0, "shift_of_the_oxide's_bands_eV_by_distance_from_that_interface": {"5 Å": 0.01, "8 Å": 0.0, "10 Å": -0.01, "13 Å": -0.01, "15 Å": -0.01}}, "r²SCAN": {"oxide_edges_nearest_the_defect_in_the_clean_stack_eV": {"valence": -3.65}, "those_edges_as_the_layer_of_defects_shifts_them_eV": {"valence": -3.65, "conduction": 0.8}, "peaks_that_it_adds_in_that_gap": [{"eV": -0.89, "state": "filled", "states_on_the_near_atoms": 1.7, "mostly_on": ["Hf265", "Hf136", "Hf256"]}], "bader_electrons_gained_by_the_electrode": 0.0, "bader_charges": {"Hf265": 2.18, "Hf136": 2.33, "Hf256": 2.47}, "their_changes_from_the_clean_stack": {"Hf265": -0.55, "Hf136": -0.35, "Hf256": -0.25}, "spin_on_the_near_atoms_muB": 0.0, "shift_of_the_oxide's_bands_eV_by_distance_from_that_interface": {"5 Å": 0.0, "8 Å": -0.01, "10 Å": -0.01, "13 Å": -0.02, "15 Å": -0.01}}}, "run_times": ["search of the defect's forms with the learned potential PET-MAD, 5 runs (288 to 290 atoms): 112 to 318 s each on 16 vCPUs (AMD EPYC, Intel Xeon).", "relaxation with r²SCAN, 16 runs (288 to 290 atoms): 139 to 631 s each on 16 vCPUs (AMD EPYC).", "single point with r²SCAN, 14 runs (288 to 290 atoms): 280 to 1,982 s each on 32 vCPUs (AMD EPYC, AMD EPYC 9755, Intel Xeon).", "relaxation with r²SCAN, 6 runs (288 atoms): 654 to 2,382 s each on 32 vCPUs (AMD EPYC, Intel Xeon).", "relaxations with a learned potential, and not DFT, 5 runs (288 to 290 atoms): 8 to 16 s each on one shared H100.", "single point with HSE06, 5 runs (288 to 290 atoms): 304 to 658 s each on one H200.", "relaxation with HSE06 (289 atoms): 69 s on one H200.", "single point with HSE06, 3 runs (288 to 289 atoms): 291 to 365 s each on one H100.", "relaxation with HSE06, 5 runs (288 atoms): 2,344 to 5,424 s each on 60 vCPUs (AMD EPYC, Intel Xeon).", "single point with LAK, 8 runs (288 to 290 atoms): 697 to 3,223 s each on 32 vCPUs (AMD EPYC, AMD EPYC 9755, Intel Xeon).", "survey of an interstitial's places with the learned potential PET-MAD, 2 runs (290 atoms): 71 to 164 s each on 16 vCPUs (Intel Xeon).", "single point with PBEsol, 5 runs (288 to 290 atoms): 436 to 638 s each on 32 vCPUs (AMD EPYC)."]}